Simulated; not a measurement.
{"formula": "CeYH2I4", "space_group": "P-6m2", "property": "band gap", "method": {"name": "HSE06, without phonons or spin–orbit coupling", "program": "dft", "known_error": "We have no test on such magnets, and in our tests on 44 magnetic insulators of 3d metals HSE06 missed the measured gap by 0.7 eV on average."}, "notes": ["Spin–orbit coupling, which is left out, splits a partly filled f shell, and may change this gap markedly.", "The remaining notes are on the crystal's structure and ground state.", "r²SCAN leaves the 4f electron of trivalent Ce at the Fermi level, which can make an insulator a metal. A partly filled 4f shell has several states in r²SCAN, and a calculation can end in one that is up to 0.1 eV per atom above the lowest.", "r²SCAN+rVV10 can choose the wrong magnetic order, or give one to a crystal that really has none."], "caution": "The crystal's structure or ground state is in some doubt; see the notes after the results.", "structure": {"cell": {"a": 4.072, "c": 15.486}, "sites": [["Ce", "1a", 0, 0, 0], ["Y", "1b", 0, 0, 0.5], ["H", "1c", "1/3", "2/3", 0], ["H", "1f", "2/3", "1/3", 0.5], ["I", "2h", "1/3", "2/3", 0.3654], ["I", "2i", "2/3", "1/3", 0.1419]], "relaxed_in": "r²SCAN+rVV10", "starting_structure": "a calculated one from the Open Quantum Materials Database"}, "values": {"band_gap_eV": 3.52, "gap_type": null, "least_direct_gap_eV": null, "band_gap_with_spin_orbit_eV": null}, "ground_state": {"method": "r²SCAN+rVV10", "program": "dft", "energy_above_hull_meV_per_atom": 7, "band_gap_eV": 0.81, "band_gap_with_spin_orbit_eV": 0.74, "magnetic_order": "ferromagnetic", "kind_of_order_is_decided_in_this_method": false}, "notes_on_the_results": {"notes": ["Whether the gap is direct is left open, since the calculated cell, of 32 atoms, is nearly 4 copies of a smaller one, whose bands it folds together.", "HSE06 with spin–orbit coupling isn't set up here for magnets. The change that the coupling makes in r²SCAN+rVV10 would leave a gap of 3.44 eV, but what it does to this partly filled shell there needn't hold in HSE06.", "The remaining notes are on the crystal's structure and ground state.", "The magnetic order is undecided, since an order that lay near or below parallel spins in rougher runs has no final run on this structure."]}, "run_times": {"this_property": ["HSE06 single point with band energies (32 atoms, 9 k-points, bands at 6 k-points, spin-polarised): 43 min on 32 vCPUs (Intel Xeon)."]}}